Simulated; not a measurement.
{"series": "Wet etching by HF, with 4 further water molecules: Si(OH)₃ bound to SiH₃ through a bridge", "what_changes": "the bridge", "about": "These values are gathered from the members' own records, and the series may have further members that aren't given here. A pair of members is compared in the methods that have both. The methods disagree on it if two put it in opposite orders, each by more than any stated margin, and it's otherwise too close to tell if one is within that margin. Signs are counted likewise. A percentage is null where the mean size is within the margin. Agreement between methods doesn't show that they're right.", "quantities": [{"quantity": "the free-energy barrier at 25 °C, in kJ/mol, as the largest rise from the separate reactants, their complex or an intermediate", "methods_and_checks": ["Each cluster is a free molecule, whose name gives the bond that breaks after a dash, or as atoms 1 and 2 of its SMILES, and one step's rate isn't a film's etch rate. The functionals' values are def2-TZVPD single points by PySCF 2.15.1, in SMD water unless another continuum is named, on B3LYP-D4's structures, which a learned potential proposed, and with B3LYP-D4's vibrations. Any CCSD(T) is Psi4 1.11's DLPNO, with MP2's correction to the basis limit and ωB97M-V's solvation. The separate reactants are the cluster alone, and the etchant with its waters, each at 1 mol/L but for water, which is pure. Every method's barrier is along the path whose top is the lowest found by ωB97M-V, though it may start from a minimum beside that path, and every method's highest free energy is on that same path, which needn't be the lowest by the other methods. These calculations missed their check against measurements. ωB97M-V's barriers are 13 kJ/mol (17%) off on average for molecules in water, and order 49 of 53 clearly different pairs rightly, but its differences are about as far off as the measured ones are large. Against films' etch rates it's 27 kJ/mol (30%) off for Si, Ge and their compounds, and 44 (54%) too low for metals' oxides. It orders only 24 of 35 clear pairs of films rightly, and wrongly makes nitride faster than silica in dilute HF, and Ge slower than Si in H₂O₂."], "members": [{"member": "Si(OH)₃–OSiH₃", "note": "Associative.", "ωB97M-V": 58.1, "PBE0-D3(BJ)": 56.9, "r²SCAN-D4": 48.5, "LC-ωPBE-D3(BJ)": 60.3, "ωB97M-V in C-PCM": 69.6}, {"member": "Si(OH)₃–NHSiH₃", "note": "Associative.", "ωB97M-V": 50.5, "PBE0-D3(BJ)": 55.2, "ωB97M-V in C-PCM": 53.4}, {"member": "Si(OH)₃–CH₂SiH₃", "note": "Dissociative.", "ωB97M-V": 160.2, "PBE0-D3(BJ)": 152.2, "r²SCAN-D4": 140.8, "LC-ωPBE-D3(BJ)": 160.2, "ωB97M-V in C-PCM": 163.5}]}, {"quantity": "the path's highest free energy above the separate reactants at 25 °C, in kJ/mol", "methods_and_checks": ["Each cluster is a free molecule, whose name gives the bond that breaks after a dash, or as atoms 1 and 2 of its SMILES, and one step's rate isn't a film's etch rate. The functionals' values are def2-TZVPD single points by PySCF 2.15.1, in SMD water unless another continuum is named, on B3LYP-D4's structures, which a learned potential proposed, and with B3LYP-D4's vibrations. Any CCSD(T) is Psi4 1.11's DLPNO, with MP2's correction to the basis limit and ωB97M-V's solvation. The separate reactants are the cluster alone, and the etchant with its waters, each at 1 mol/L but for water, which is pure. Every method's barrier is along the path whose top is the lowest found by ωB97M-V, though it may start from a minimum beside that path, and every method's highest free energy is on that same path, which needn't be the lowest by the other methods. These calculations missed their check against measurements. ωB97M-V's barriers are 13 kJ/mol (17%) off on average for molecules in water, and order 49 of 53 clearly different pairs rightly, but its differences are about as far off as the measured ones are large. Against films' etch rates it's 27 kJ/mol (30%) off for Si, Ge and their compounds, and 44 (54%) too low for metals' oxides. It orders only 24 of 35 clear pairs of films rightly, and wrongly makes nitride faster than silica in dilute HF, and Ge slower than Si in H₂O₂."], "members": [{"member": "Si(OH)₃–OSiH₃", "ωB97M-V": 58.1, "PBE0-D3(BJ)": 56.9, "r²SCAN-D4": 48.5, "LC-ωPBE-D3(BJ)": 60.3, "ωB97M-V in C-PCM": 69.6}, {"member": "Si(OH)₃–NHSiH₃", "ωB97M-V": 50.5, "PBE0-D3(BJ)": 55.2, "ωB97M-V in C-PCM": 53.4}, {"member": "Si(OH)₃–CH₂SiH₃", "ωB97M-V": 160.2, "PBE0-D3(BJ)": 152.2, "r²SCAN-D4": 140.8, "LC-ωPBE-D3(BJ)": 160.2, "ωB97M-V in C-PCM": 163.5}]}, {"quantity": "the free energy of the whole reaction with the neutral reagent, between separate molecules with no explicit water at 25 °C, in kJ/mol", "methods_and_checks": ["Each cluster is a free molecule, whose name gives the bond that breaks after a dash, or as atoms 1 and 2 of its SMILES, and one step's rate isn't a film's etch rate. The functionals' values are def2-TZVPD single points by PySCF 2.15.1, in SMD water unless another continuum is named, on B3LYP-D4's structures, which a learned potential proposed, and with B3LYP-D4's vibrations. Any CCSD(T) is Psi4 1.11's DLPNO, with MP2's correction to the basis limit and ωB97M-V's solvation. The separate reactants are the cluster alone, and the etchant with its waters, each at 1 mol/L but for water, which is pure.", "Against eight measured equilibria, ωB97M-V's net reactions are 28 kJ/mol (109%) too favourable for the four in which HF replaces a borate's OH, and 6 (47%) off on average for the rest.", "Against the NBS tables (Wagman et al., J. Phys. Chem. Ref. Data 11, Suppl. 2, 1982), ωB97M-V in SMD hydrates a lone HF 14 kJ/mol (43%) too weakly, and a water 4 kJ/mol (16%) too strongly, which by itself makes the side with HF too high."], "members": [{"member": "Si(OH)₃–OSiH₃", "ωB97M-V": -29.5, "PBE0-D3(BJ)": -27.8, "r²SCAN-D4": -32.4, "LC-ωPBE-D3(BJ)": -26.5, "CCSD(T)": -28.0, "ωB97M-V in C-PCM": -26.4}, {"member": "Si(OH)₃–NHSiH₃", "ωB97M-V": -71.6, "PBE0-D3(BJ)": -68.0, "r²SCAN-D4": -76.7, "LC-ωPBE-D3(BJ)": -66.6, "CCSD(T)": -71.5, "ωB97M-V in C-PCM": -73.3}, {"member": "Si(OH)₃–CH₂SiH₃", "ωB97M-V": -129.9, "PBE0-D3(BJ)": -123.0, "r²SCAN-D4": -136.6, "LC-ωPBE-D3(BJ)": -122.5, "CCSD(T)": -131.2, "ωB97M-V in C-PCM": -133.5}], "agreement": {"margin": 4.0, "all methods": {"on_each_member's_sign": {"agree": 3, "disagree": 0}, "on_each_pair's_order": {"agree": 3, "disagree": 0}}, "PBE0-D3(BJ) against ωB97M-V": {"on_each_member's_sign": {"agree": 3, "disagree": 0}, "on_each_pair's_order": {"agree": 3, "disagree": 0}, "mean_difference": 4.07, "mean_absolute_difference_as_percent_of_the_mean_size": 5.3, "mean_absolute_difference_in_changes_between_members_as_percent_of_their_mean_size": 5.2}, "r²SCAN-D4 against ωB97M-V": {"on_each_member's_sign": {"agree": 3, "disagree": 0}, "on_each_pair's_order": {"agree": 3, "disagree": 0}, "mean_difference": -4.9, "mean_absolute_difference_as_percent_of_the_mean_size": 6.4, "mean_absolute_difference_in_changes_between_members_as_percent_of_their_mean_size": 3.8}, "LC-ωPBE-D3(BJ) against ωB97M-V": {"on_each_member's_sign": {"agree": 3, "disagree": 0}, "on_each_pair's_order": {"agree": 3, "disagree": 0}, "mean_difference": 5.13, "mean_absolute_difference_as_percent_of_the_mean_size": 6.7, "mean_absolute_difference_in_changes_between_members_as_percent_of_their_mean_size": 4.4}, "CCSD(T) against ωB97M-V": {"on_each_member's_sign": {"agree": 3, "disagree": 0}, "on_each_pair's_order": {"agree": 3, "disagree": 0}, "mean_difference": 0.1, "mean_absolute_difference_as_percent_of_the_mean_size": 1.3, "mean_absolute_difference_in_changes_between_members_as_percent_of_their_mean_size": 2.8}, "ωB97M-V in C-PCM against ωB97M-V": {"on_each_member's_sign": {"agree": 3, "disagree": 0}, "on_each_pair's_order": {"agree": 3, "disagree": 0}, "mean_difference": -0.733, "mean_absolute_difference_as_percent_of_the_mean_size": 3.6, "mean_absolute_difference_in_changes_between_members_as_percent_of_their_mean_size": 6.7}}}]}